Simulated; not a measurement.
{"formula": "Ag3Sn2Ge3P6", "space_group": "I-43m", "property": "point defect", "of": {"defect": "P vacancy"}, "method": {"name": "HSE06 supercell at one k-point, with the atoms held where r²SCAN left them after a search in PBEsol, and corrected for its size", "program": "VASP 6.6.1, with our DFT code for the band gap and the permittivities, and pydefect 0.10.1 for the correction", "known_error": "This sort of defect wasn't checked systematically, but donors' levels deeper than 0.1 eV were 0.3 eV from measured ones on average, and anion vacancies' 0.5 eV."}, "notes": ["Charges from +3 to −3 were calculated, in a supercell of 56 atoms whose images lie 10.5 Å apart. There, at one mean-value k-point, away from Γ, VASP relaxed 14 defect structures with PBEsol, and then, with r²SCAN, the best at each charge that the defect held. A relaxation stops, often at its first step in the second functional, once it is predicted to gain under 4 meV more in the first or 8 meV in the second, and that gain is counted. One that runs out of steps may have up to 50 meV left. The size correction (after Kumagai and Oba) uses a static permittivity of 19.5, from our DFT code's perturbation theory with r²SCAN. That functional gives this crystal a direct gap of only 0.35 eV, so the permittivity is a rough one, from a coarse k-mesh that avoids the points of high symmetry."], "caution": "Some of these results are doubtful; see the notes after them.", "structure": {"cell": {"a": 10.541}, "sites": [["Ag", "12e", 0.1941, 0, 0], ["Sn", "8c", 0.2064, 0.2064, 0.2064], ["Ge", "12d", 0.25, 0.5, 0], ["P", "24g", 0.1253, 0.1253, 0.6341]], "relaxed_in": "r²SCAN", "starting_structure": "a measured one from the Crystallography Open Database"}, "values": {"host_band_gap_eV": 0.5}, "ground_state": {"method": "r²SCAN", "program": "our DFT code", "energy_above_hull_meV_per_atom": 0, "magnetic_order": "none"}, "notes_on_the_results": {"notes": ["VASP then ran HSE06 on two of the defect's structures and on the perfect cell, with the atoms held. Those are the states that were stable in r²SCAN or might become so, and the hybrid hasn't tested any other charge. The valence-band top is the perfect cell's highest level, moved by r²SCAN's step from its k-point to the true top, and the gap of 0.5 eV is HSE06's by our DFT code. These values leave out spin–orbit coupling, which hardly changes the ground state's gap.", "A carrier that is widely spread in r²SCAN isn't shown to be localised in the hybrid. In so small a cell its exchange with itself and the size correction then make its level too deep, so that isn't settled. In our tests such acceptors came out 0.15 to 0.35 eV deeper than measured.", "As the Fermi level rises through the gap, the defect's charge seems to go from 0 to −1, then −2, then −3. (0/−1) isn't settled: at a charge of 0, a further hole may well be held like the one before it, but this method can't show by how much. (−1/−2) isn't settled: at a charge of −1, a further hole may well be held like the one before it, but this method can't show by how much. (−2/−3) isn't settled, and came out 0.48 eV above the valence-band top and 0.02 eV below the conduction-band bottom. It isn't known whether the defect can turn positive.", "Counting from the valence-band top, the study from r²SCAN's energies, in the same gap, has (0/−1) shallow, about 0.023 eV from the valence-band top by a hydrogen-like model; (−1/−2) shallow, about 0.092 eV from the valence-band top by a hydrogen-like model; (−2/−3) shallow, about 0.21 eV from the valence-band top by a hydrogen-like model.", "At a charge of −2, with one unpaired electron, its 2 nearest Ge (at first 2.34 Å away) move about 0.35 Å inwards, its nearest Ag (at first 2.60 Å away) moves about 0.2 Å outwards, and its nearest Sn (at first 2.62 Å away) moves about 0.45 Å inwards. At a charge of −3, its 2 nearest Ge (at first 2.34 Å away) move about 0.35 Å inwards, its nearest Ag (at first 2.60 Å away) moves about 0.05 Å outwards, and its nearest Sn (at first 2.62 Å away) moves about 0.55 Å inwards, and 3 atoms have between them formed 2 Ge–Sn bonds of 3.10 Å.", "That near the conduction-band bottom, and at so high a charge, (−2/−3) may not lie in the gap at all, given the error of the correction for the cell's size.", "The remaining notes are on the crystal's structure and ground state.", "The ground state's band edges weren't searched for again with spin–orbit coupling, so its gap with that may be too wide.", "In r²SCAN, a gap as narrow as this crystal's is often half the real one, or less."]}, "run_times": {"this_property": ["Our DFT code, r²SCAN single point (28 atoms, 3×3×3 k-mesh): 25 s on 4 vCPUs (AMD EPYC).", "Our DFT code, HSE06 single point with band energies (28 atoms, 3×3×3 k-mesh, bands at 4 k-points): 2.5 min on 32 vCPUs (AMD EPYC).", "Our DFT code, r²SCAN single point with band energies (28 atoms, 32 k-points, bands at 4 k-points): 43 s on 4 vCPUs (AMD EPYC).", "Our DFT code, r²SCAN DFPT permittivity and Born charges with their ground state (28 atoms, 3×3×3 k-mesh): 13 min on 16 vCPUs (AMD EPYC).", "Our DFT code, r²SCAN DFPT Γ-point phonons with their ground state (28 atoms, 3×3×3 k-mesh): 43 min on 16 vCPUs (AMD EPYC).", "pydefect, finite-size charge corrections, 17 runs: 2 to 3 s each on 4 vCPUs, summing to 46 s.", "Its runs, timed or not, include those on the perfect crystal, and the semilocal search for the defect's structures."]}}